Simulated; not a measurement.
{"formula": "Ba3Te", "space_group": "R-3m", "property": "altermagnetism and spin splitting", "method": {"name": "r²SCAN+rVV10", "program": "dft", "known_error": "Its classing of a given order agreed with a second analysis for all 137 antiferromagnets in our tests, so it is as sure as the calculated order and structure."}, "notes": ["The values leave out spin–orbit coupling.", "The remaining notes are on the crystal's structure and ground state.", "r²SCAN+rVV10 can give a metal moments that are too large, or that the real one lacks, and can choose the wrong order."], "caution": "The crystal's structure or ground state is in some doubt; see the notes after the results.", "structure": {"cell": {"a": 4.734, "c": 36.041}, "sites": [["Ba", "3a", 0, 0, 0], ["Ba", "6c", 0, 0, 0.2255], ["Te", "3b", 0, 0, 0.5]], "relaxed_in": "r²SCAN+rVV10", "starting_structure": "a calculated one from the Alexandria database"}, "values": {"is_altermagnet": false, "largest_spin_moment_within_a_sphere_μB": 0.06}, "ground_state": {"method": "r²SCAN+rVV10", "program": "dft", "energy_above_hull_meV_per_atom": 85, "magnetic_order": "antiferromagnetic"}, "notes_on_the_results": {"notes": ["In the calculated order, spins are opposed in 1/3 of the Ba1–Ba1 pairs at 4.73 Å and in none of the Ba2–Ba2 pairs at 4.73 Å. An element's sites are numbered as they come in the structure. The real crystal's pattern can be another.", "It isn't an altermagnet, since a translation takes one spin's atoms to the other's, which makes the two spins' bands the same at every k-point. None of the orders that were searched is one.", "The remaining notes are on the crystal's structure and ground state.", "Relaxing the crystal in its magnetic order failed or led to another order, so its structure is not its own minimum."]}}